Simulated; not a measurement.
{"formula": "YNi3B", "space_group": "Imma", "property": "electric field gradients and quadrupole couplings", "method": {"name": "r²SCAN", "program": "our DFT code", "known_error": "In our tests on 74 crystals, 83 quadrupole couplings of various elements lay typically 10% from the measured ones, and within 25% four times in five, though small ones can be far off."}, "notes": ["The gradients are for atoms at rest. Vzz is the tensor's principal value of largest size. A coupling is the size of eQVzz/h, for the isotope's tabulated quadrupole moment Q (Stone, IAEA, INDC(NDS)-0833, 2021). A site's number counts its element's sites in the structure's order."], "caution": "Some of these results are doubtful; see the notes after them.", "values": {"sites": {"Y": {"Vzz_1e21_V_per_m2": 1.05, "asymmetry": 0.61}, "Ni1": {"Vzz_1e21_V_per_m2": -6.3, "asymmetry": 0.16, "isotope": "61Ni", "quadrupole_coupling_size_MHz": 24.7, "highest_NQR_line_MHz": 12.4}, "Ni2": {"Vzz_1e21_V_per_m2": -4.94, "asymmetry": 0.54, "isotope": "61Ni", "quadrupole_coupling_size_MHz": 19.4, "highest_NQR_line_MHz": 10.1}, "B": {"Vzz_1e21_V_per_m2": -0.83, "asymmetry": 0.37, "Vzz_axis": "along b", "isotope": "11B", "quadrupole_coupling_size_MHz": 0.812, "highest_NQR_line_MHz": 0.415}}}, "structure": {"cell": {"a": 4.819, "b": 6.921, "c": 8.085}, "sites": [["Y", "4e", 0, 0.25, 0.4341], ["Ni", "4a", 0, 0, 0], ["Ni", "8g", 0.25, 0.5687, 0.25], ["B", "4e", 0, 0.25, 0.8705]], "relaxed_in": "r²SCAN", "starting_structure": "a guess, made by putting other elements into another crystal's structure, and relaxing or resizing it with learned potentials"}, "ground_state": {"method": "r²SCAN", "program": "our DFT code", "energy_above_hull_meV_per_atom": 30, "magnetic_order": "none"}, "notes_on_the_results": {"notes": ["By Löwdin's projections, B's p orbital along the axis of Vzz holds 1.05 electrons, and the two across it 0.93 each on average. These counts move charge from anions to cations, so they compare only between sites with like neighbours, and to about 0.03 electron. In our tests an imbalance of under 0.2 electron followed the gradient poorly.", "The gradient at Ni1 and Ni2 is less sure than the known error says. In our repeats of gradients over 0.3 × 10²¹ V/m² that passed our other checks, our DFT code's and VASP's sizes differed by over a quarter at 17 of 48 sites of Ni and 12 of 44 of Ir, against 4% of all others.", "At Y, Ni1 and Ni2, a coarser mesh of k-points may change the gradient by up to a quarter, or by 0.04 × 10²¹ V/m² where it is small."]}, "run_times": {"this_property": ["Our DFT code, r²SCAN single point with electric field gradients, 2 runs (10 atoms): 16 s (1,440 k-points) and 29 s (2,880 k-points) on 16 vCPUs (AMD EPYC).", "Our DFT code, r²SCAN single point (10 atoms, 600 k-points): 35 s on 4 vCPUs (Intel Xeon).", "Together these used 14 vCPU-minutes."]}}